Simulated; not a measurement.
{"formula": "ScNbRu2", "space_group": "P4/mmm", "property": "orbital make-up of the electronic states", "method": {"name": "r²SCAN, with Löwdin's projections of the states", "program": "our DFT code", "known_error": "In our tests on 61 crystals, our DFT code and VASP agreed within 0.05 eV on a centre and 1 point on a share nine times in ten, but another choice of orbitals often changes a share by 10 to 60% of itself, and typically moves a centre by 0.1 eV, or by 0.3 for an early metal's d and 0.7 for a metal's p."}, "notes": ["Our DFT code projects the states on free atoms' orbitals, made orthogonal by Löwdin's method, and our own script averages over energy, so counts and shares are approximate.", "A shell's centre is the mean energy of the middle 80% of its filled states, over all its element's atoms, and its marks are the means around their 10% and 90% points. Its count includes its share of the bonds, so a formally empty shell has one too.", "Energies are from the Fermi level, and states are counted down to −12 eV, or −17 for Sc 3d and Nb 4d. A shell may have gaps between its marks, so its centre is a mean and needn't be a level. Weight in a distant band can pull a mark far out, and the centre too.", "Densities of states are of both spins, and are converged to about 5%, except beside narrow peaks and in dips. Those at the Fermi level are averaged over about 0.1 eV, so beside a steep edge they take in its tail.", "The rest of the states lies in shells that aren't named, such as most elements' outer s, or in no orbital, as between the atoms. Most metals' empty p shells aren't projected on, so their neighbours' counts and shares take in part of that weight.", "The d shell of Sc is wide enough to take in part of the neighbours' states, so its weight in the filled states and at the Fermi level can be too high."], "values": {"filled_shells": {"Sc 3d": {"electrons_per_atom": 1.8, "centre_eV": -2.5, "lower_mark_eV": -4.3, "upper_mark_eV": -0.9}, "Nb 4d": {"electrons_per_atom": 4.0, "centre_eV": -3.43, "lower_mark_eV": -4.9, "upper_mark_eV": -1.2}, "Ru 4d": {"electrons_per_atom": 7.4, "centre_eV": -2.9, "lower_mark_eV": -4.5, "upper_mark_eV": -1.5}}, "states_at_the_fermi_level_per_eV_per_atom": 0.24, "mean_states_per_eV_per_atom_in_ranges_from_the_fermi_level": {"−1.5 to 0 eV": 0.5, "−0.3 to 0 eV": 0.23, "0 to 0.3 eV": 0.3, "0 to 1.5 eV": 1.05}, "shares_at_the_fermi_level_percent": {"Ru 4d": 38, "Nb 4d": 30, "Sc 3d": 16, "the rest": 16}, "states_at_the_fermi_level_per_eV_per_atom_of_its_element": {"Sc 3d": 0.16, "Nb 4d": 0.29, "Ru 4d": 0.18}}, "structure": {"cell": {"a": 3.169, "c": 6.392}, "sites": [["Sc", "1a", 0, 0, 0], ["Nb", "1b", 0, 0, 0.5], ["Ru", "2h", 0.5, 0.5, 0.2612]], "relaxed_in": "r²SCAN", "starting_structure": "a calculated one from the Open Quantum Materials Database"}, "ground_state": {"method": "r²SCAN", "program": "our DFT code", "energy_above_hull_meV_per_atom": 9, "magnetic_order": "none"}, "notes_on_the_results": {"notes": ["Within 1.5 eV of the Fermi level the density of states, per eV and atom and averaged over about 0.1 eV, is highest (1.74) at +1.35 eV. Within 1.5 eV of the Fermi level it is lowest (0.20) at −0.05 eV.", "The remaining notes are on the crystal's structure and ground state.", "The crystal lies 9 meV per atom above another structure of this formula, one from the Materials Project in space group Fm-3m."]}, "run_times": {"this_property": ["Our DFT code, r²SCAN single point with density of states (4 atoms, 726 k-points, 4,851-point k-mesh for the density of states): 24 s on 4 vCPUs (AMD EPYC)."]}}